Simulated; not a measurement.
{"formula": "Zr4Ge2CN", "space_group": "P-3m1", "property": "Bader charges", "method": {"name": "r²SCAN, with Bader's analysis of the density", "program": "our DFT code", "known_error": "In our tests on over 100 crystals, our DFT code's and VASP's mean charges of an element differed by 0.01 e in the median, and by about 0.3 e at most, in perchlorates, where our DFT code's match a calculation with all the electrons."}, "notes": ["Sites are numbered by element in the order of the structure's list, and are given only where an element's atoms differ by 0.05 e or more.", "A Bader charge is not an oxidation state: in a salt it's usually smaller, and in an alloy it also counts how the atoms share the space.", "Our own script averages the atoms' charges, and gives any maximum of the density on a bond between two like atoms of a non-metal or metalloid to those atoms.", "Electrons between the atoms, as in an electride, count as an atom's unless the density has a maximum there."], "structure": {"cell": {"a": 3.313, "c": 13.629}, "sites": [["Zr", "2d", "1/3", "2/3", 0.0943], ["Zr", "2d", "1/3", "2/3", 0.4085], ["Ge", "2d", "1/3", "2/3", 0.7482], ["C", "1a", 0, 0, 0], ["N", "1b", 0, 0, 0.5]], "relaxed_in": "r²SCAN", "starting_structure": "a calculated one from the Open Quantum Materials Database"}, "values": {"mean_charges_e": {"Zr": 1.63, "Ge": -1.2, "C": -2.16, "N": -1.98}, "charges_of_unlike_sites_e": {"Zr1": 1.66, "Zr2": 1.61}, "mean_basin_volumes_Å3": {"Zr": 13.6, "Ge": 24.0, "C": 14.4, "N": 12.7}}, "ground_state": {"method": "r²SCAN", "program": "our DFT code", "energy_above_hull_meV_per_atom": 115, "magnetic_order": "none"}, "run_times": {"this_property": ["Our DFT code, r²SCAN single point with Bader charges (8 atoms, 900 k-points): 11 s on 4 vCPUs (AMD EPYC)."]}}